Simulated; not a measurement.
{"conductor": "Ru (hcp)", "boundary": "(20-21)[1-210] symmetric tilt boundary", "disorientation_deg": 31, "guest": "Sn", "series": ["The resistance that guests add to the (20-21)[1-210] symmetric tilt boundary of Ru (hcp)", "The resistance that Sn adds to conductors' grain boundaries"], "method": "Landauer transmission at zero bias between two semi-infinite perfect crystals, from plane-wave PAW DFT in our DFT code, in r²SCAN, PBEsol and LAK (the meta-GGA of Lebeda, Aschebrock and Kümmel), all on one structure. The junction's potential comes from a slab of 86 atoms, with about 15 Å or more of each crystal, k-points that span 38 Å or more, a Gaussian smearing of 0.1 eV and no search for lower electronic states. Each crystal's potential comes from a bulk run of its own. The plane waves fade out smoothly around 450 eV in r²SCAN, 360 eV in PBEsol and 570 eV in LAK. The conductance per area, G, is averaged over the electrons' energies at 300 K, with the atoms at rest, and is summed over 1,428 inequivalent k-points in r²SCAN, which the program refined. With G₁ and G₂ the perfect crystals' ballistic conductances, the specific resistance is 1/G − (1/G₁ + 1/G₂)/2, a formula that takes the arriving electrons' directions to be randomised. 1 fΩ m² is 10⁻¹⁵ Ω m². Those sizes and methods are of the cell with 4.18 guests per nm². The clean boundary has the same cutoffs, in its own repeat.", "structure_found_by": "The clean boundary is flat, ordered and at 0 K. 1,447 trials on interatomic potentials, ranked by the learned potential PET-MAD, proposed its forms. r²SCAN relaxed the best in a periodic bicrystal, whose boundaries are about 13 Å apart, and this is the lowest that ended soundly, or the simplest that ties with it. It was then set between two perfect crystals at r²SCAN's lattice, which were held at the offset of that bicrystal's grains, and r²SCAN relaxed the 19 Å between them again, in a slab with about 7 Å or more of each. At 1.39 guests per nm², a learned potential proposed the guest's sites, r²SCAN relaxed 7 of them, and the lowest sound one was taken. Each denser cell starts from that site in a smaller repeat, with no new search, so it needn't be the lowest form at its coverage, and whether it would form wasn't calculated. Every cell was relaxed as a bicrystal with guests at one of its two boundaries, whose grains could part and slide, and then between perfect crystals as the clean one was. The guests are an ordered array, and not a random one. The dilute guest had no moment over 0.1 μB, so no cell has spin.", "tests": "On 15 ordered grain boundaries in 11 conductors, 25 Å of each crystal in the slab changed the resistance by at most 0.5%. Relaxing a region about 10 Å thicker around each of those boundaries changed its resistance by at most 2%. As a second code, SIESTA with TBtrans repeated 200 of our smaller ordered boundaries in PBEsol, on the same structures and by the same formula. Of those, 95 had a guest, and 183 were drawn at random. It gave no result on 2 more. Our DFT code's whole resistance differed from SIESTA's by a median 1.3%, and by at most 20%. In seven null tests, in which the guest was the host's own atom in a shaken supercell, the resistance came within 1.5% of the clean boundary's, and our margin for a real change is twice that. Without the refined run, what the guests add in the main method moved by a median 0.2% of the clean boundary's resistance, and by at most 3%, in 51 cells of 19 cases. A null test at copper's coherent twin was then 3.6% off, so without that run the margin is 7% at a boundary that reflects under a tenth.", "lab_check": "We found no usable measurement of what a known amount of an impurity adds to a boundary's resistance. On elemental metals' clean boundaries this method missed its lab check, as in earlier studies, since real polycrystals resisted up to several times as much.", "the_dilute_site": {"about": "In r²SCAN, PBEsol and RPBE, on r²SCAN's structures, scaled to each method's lattice, at a fixed length and at 0 K. A negative energy favours the boundary over the guest's lowest site in the bulk. In 20 tests, twice the area moved such an energy by about 0.04 eV on average (3 to 6% of the mean size), and by 0.2 eV at most. The lab check above isn't of these energies.", "sort": "in place of Ru", "distance_from_the_boundary's_plane_A": 0.0, "segregation_energy_eV": {"r²SCAN": -1.01, "PBEsol": -1.03, "RPBE": -0.95}}, "by_coverage": [{"guests_per_nm2": 1.39, "guests'_spacing_along_their_rows_and_between_those_A": [8.1, 8.9], "doubts": ["Some of these results are doubtful; see the notes after them."], "results": {"r²SCAN": {"specific_resistance_fOhm_m2": 0.569, "conductance_per_fOhm_m2": 0.8096, "perfect_crystal's_ballistic_conductance_per_fOhm_m2": 1.5, "percent_of_channels_reflected": 46.1, "program's_estimate_of_the_k_sum's_error_in_the_conductance_percent": 0.8}, "PBEsol": {"specific_resistance_fOhm_m2": 0.575, "conductance_per_fOhm_m2": 0.8036, "perfect_crystal's_ballistic_conductance_per_fOhm_m2": 1.49, "percent_of_channels_reflected": 46.2, "program's_estimate_of_the_k_sum's_error_in_the_conductance_percent": 0.8}, "LAK": {"specific_resistance_fOhm_m2": 0.571, "conductance_per_fOhm_m2": 0.8099, "perfect_crystal's_ballistic_conductance_per_fOhm_m2": 1.51, "percent_of_channels_reflected": 46.2, "program's_estimate_of_the_k_sum's_error_in_the_conductance_percent": 0.8}}, "clean_boundary's_specific_resistance_fOhm_m2": {"r²SCAN": 0.466, "PBEsol": 0.472, "LAK": 0.466}, "added_resistance_fOhm_m2": {"r²SCAN": 0.103, "PBEsol": 0.103, "LAK": 0.105}, "added_as_percent_of_the_clean": {"r²SCAN": 22, "PBEsol": 22, "LAK": 22}, "agreement": "All 3 methods with a value have it raise the resistance, by 22%.", "in_r²SCAN": {"guest's_neighbours_within_1.25_times_its_shortest_bonds_A": {"Ru": [2.74, 2.74, 2.75, 2.75, 2.76, 2.76, 2.84, 2.84, 2.86, 2.86, 2.86, 2.86]}, "widening_over_the_clean_boundary_A": 0.05, "grains'_slide_from_the_start_A": 0.0, "largest_change_in_a_distance_under_3.5_A_from_the_start_A": 0.01, "guest's_Bader_charge_e": 0.59}, "notes_on_the_results": {"doubts": ["In r²SCAN and PBEsol and LAK this cell or the clean one lacks the second, refined self-consistent run, so their difference is less sure.", "In the transmission's longer slab r²SCAN leaves a force of 0.17 eV/Å on a relaxed atom."]}}, {"guests_per_nm2": 4.18, "guests'_spacing_along_their_rows_and_between_those_A": [2.7, 8.8], "doubts": ["Some of these results are doubtful; see the notes after them."], "results": {"r²SCAN": {"specific_resistance_fOhm_m2": 0.784, "conductance_per_fOhm_m2": 0.6896, "perfect_crystal's_ballistic_conductance_per_fOhm_m2": 1.5, "percent_of_channels_reflected": 54.1, "program's_estimate_of_the_k_sum's_error_in_the_conductance_percent": 0.7}, "PBEsol": {"specific_resistance_fOhm_m2": 0.788, "conductance_per_fOhm_m2": 0.6862, "perfect_crystal's_ballistic_conductance_per_fOhm_m2": 1.49, "percent_of_channels_reflected": 54.1, "program's_estimate_of_the_k_sum's_error_in_the_conductance_percent": 0.7}, "LAK": {"specific_resistance_fOhm_m2": 0.792, "conductance_per_fOhm_m2": 0.6862, "perfect_crystal's_ballistic_conductance_per_fOhm_m2": 1.5, "percent_of_channels_reflected": 54.4, "program's_estimate_of_the_k_sum's_error_in_the_conductance_percent": 0.7}}, "clean_boundary's_specific_resistance_fOhm_m2": {"r²SCAN": 0.466, "PBEsol": 0.472, "LAK": 0.466}, "added_resistance_fOhm_m2": {"r²SCAN": 0.318, "PBEsol": 0.316, "LAK": 0.326}, "added_as_percent_of_the_clean": {"r²SCAN": 68, "PBEsol": 67, "LAK": 70}, "agreement": "All 3 methods with a value have it raise the resistance, by 67% to 70%.", "in_r²SCAN": {"guest's_neighbours_within_1.25_times_its_shortest_bonds_A": {"Sn": [2.7, 2.7], "Ru": [2.72, 2.72, 2.75, 2.75, 2.88, 2.88, 2.91, 2.91, 2.91, 2.91]}, "widening_over_the_clean_boundary_A": 0.15, "grains'_slide_from_the_start_A": 0.01, "largest_change_in_a_distance_under_3.5_A_from_the_start_A": 0.08, "guest's_Bader_charge_e": 0.46}, "notes_on_the_results": {"doubts": ["In r²SCAN and PBEsol and LAK this cell or the clean one lacks the second, refined self-consistent run, so their difference is less sure.", "In the transmission's longer slab r²SCAN leaves a force of 0.17 eV/Å on a relaxed atom."]}}], "the_boundary": {"about": "In r²SCAN, for the clean boundary in the periodic bicrystal. A bond joins atoms within 3.24 Å. An atom is disturbed if its neighbours lie, as a root mean square, over a tenth of the shortest bond from their places in either grain.", "lattice_constants_A": [2.704, 2.704, 4.262], "energy_J_m2": 1.03, "excess_volume_A3_per_A2": 0.12, "repeat's_area_A2": 23.9, "the_boundary's_plane_is": "a mirror", "disturbed_atoms_per_nm2": 25.1, "net_bonds_missing_per_nm2": 12.5, "shortest_distances_A": {"bicrystal": {"Ru–Ru": 2.35}, "bulk": {"Ru–Ru": 2.64}}}, "structure_at_4.18_guests_per_nm2": {"guest's_place_among_the_atoms_between_counted_from_0": 16, "repeat_in_the_plane_A": [[2.7041, 0.0, 0.0], [-1.352, 8.8405, 0.0]], "lower_crystal": {"fills_the_heights_below_A": 2.88, "vectors_A": [[-2.7041, 0.0, 0.0], [-1.3521, -8.8405, 0.0], [0.0, -4.1101, 1.1291]], "atoms_A": [["Ru", 1.352, 1.24, 6.738], ["Ru", 2.704, -0.608, 8.055]]}, "atoms_between_A": [["Ru", 0.0, 4.73, 3.363], ["Ru", 1.352, 6.989, 3.54], ["Ru", 0.0, 0.617, 4.481], ["Ru", 1.352, 2.881, 4.666], ["Ru", 1.352, 5.348, 5.604], ["Ru", 0.0, 7.607, 5.802], ["Ru", 1.352, 1.237, 6.729], ["Ru", 0.0, 3.502, 6.925], ["Ru", 0.0, 5.982, 7.894], ["Ru", 1.352, 8.249, 8.052], ["Ru", 0.0, 1.858, 9.016], ["Ru", 1.352, 4.1, 9.167], ["Ru", 1.352, 6.563, 10.099], ["Ru", 1.352, 0.04, 10.3], ["Ru", 1.352, 2.466, 11.245], ["Ru", 0.0, 4.673, 11.432], ["Sn", 0.0, 7.158, 12.611], ["Ru", 0.0, 0.679, 12.611], ["Ru", 0.001, 4.671, 13.789], ["Ru", 1.352, 2.465, 13.977], ["Ru", 1.353, 0.038, 14.921], ["Ru", 1.353, 6.561, 15.123], ["Ru", 1.353, 4.098, 16.054], ["Ru", 0.001, 1.856, 16.205], ["Ru", 1.353, 8.247, 17.169], ["Ru", 0.001, 5.98, 17.327], ["Ru", 0.001, 3.499, 18.297], ["Ru", 1.353, 1.235, 18.493], ["Ru", 0.001, 7.604, 19.419], ["Ru", 1.353, 5.345, 19.618], ["Ru", 1.353, 2.878, 20.555], ["Ru", 0.001, 0.614, 20.741], ["Ru", 1.353, 6.986, 21.682], ["Ru", 0.001, 4.727, 21.859]], "upper_crystal": {"fills_the_heights_above_A": 22.341, "vectors_A": [[2.7041, 0.0, 0.0], [1.3521, 8.8405, 0.0], [0.0, 4.1101, 1.1291]], "atoms_A": [["Ru", 2.705, -0.612, 17.166], ["Ru", 1.353, 1.237, 18.483]]}}, "run_times": ["r²SCAN relaxation between two leads, in our DFT code (58 atoms): 13 s on one H200.", "r²SCAN relaxation of a bicrystal and its third vector, in our DFT code (132 atoms): 15 s on one H100.", "r²SCAN relaxation of a bicrystal and its third vector, in our DFT code (132 atoms): 54 s on 32 vCPUs (AMD EPYC).", "r²SCAN relaxation between two leads, in our DFT code, 2 runs (58 to 174 atoms): 96 to 500 s each on 32 vCPUs (AMD EPYC 9755, Intel Xeon).", "r²SCAN transmission in our DFT code, 3 runs (86 to 258 atoms): 397 to 6,864 s each on 32 vCPUs (AMD EPYC, Intel Xeon).", "PBEsol transmission in our DFT code, 3 runs (86 to 258 atoms): 585 to 4,704 s each on 32 vCPUs (AMD EPYC, Intel Xeon).", "LAK transmission in our DFT code, in which at least one calculation stopped for want of memory (258 atoms): 1,150 s on 32 vCPUs (Intel Xeon).", "LAK transmission in our DFT code (258 atoms): 365 s on one H100.", "LAK transmission in our DFT code, 2 runs (86 atoms): 2,266 to 4,833 s each on 32 vCPUs (AMD EPYC 9755, Intel Xeon).", "r²SCAN relaxation of a bicrystal and its third vector, in our DFT code, 2 runs (44 atoms): 79 to 81 s each on 16 vCPUs (Intel Xeon)."]}